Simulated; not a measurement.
{"series": "K through openings in monolayer InSe", "what_changes": "the opening", "about": "These values are gathered from the members' own records, and the series may have further members that aren't given here. A pair of members is compared in the methods that have both. The methods disagree on it if two put it in opposite orders, each by more than any stated margin, and it's otherwise too close to tell if one is within that margin. Signs are counted likewise. A percentage is null where the mean size is within the margin. Agreement between methods doesn't show that they're right.", "quantities": [{"quantity": "the barrier for one neutral atom to pass through, from where it lands on the upper face (0 where it falls into the opening; a low one can hide a deep trap, as it leaves out the energy to get away), in eV", "methods_and_checks": ["Plane-wave PAW DFT in our DFT code, on a neutral, free-standing sheet. r²SCAN+rVV10 (in TaS₂ and NbS₂, rev-vdW-DF2) relaxed the minima and paths, which the learned potential PET-MAD-S 1.6 proposed, and the other functionals are single points at its structures. The barriers are unchecked, as we found no measured one for a metal's passage through a known opening. Against related measurements, mostly on supported sheets or bulk crystals, r²SCAN+rVV10 missed two of our marks. Taking a top under the free atom's energy plus 0.3 eV as passable, it gave 4 of 5 reported outcomes (3 of them inferred with DFT's help), but not the only one that was blocked, Au at bilayer silica. For K on graphene it gave a binding 46% (0.46 eV) stronger, and a height just over 7% lower, than those on graphite, against marks of 25% and 7%. It met our marks on 6 bond lengths in graphene's holes (1.2% off on average; 4 are EXAFS fits of N-doped carbon powders) and on adatoms' sites and magnetism (5 of 6 right, but not Co's site). The search can miss a lower path or minimum. A second one, with other random starts and twice the effort, moved 5 of 58 random cases' barriers by over 0.1 eV: one down by 0.4 eV (53%), and four up by 8 to 14%. Another learned potential led DFT to a barrier over 0.1 eV lower in 2 of 27 (by 4 to 5%), and to such a deeper minimum in 1 of 28 (by 7% of its binding). Cells about twice as large moved 10 barriers by 0.05 eV on average (1.5% of their mean, but 45% of the smallest), and their binding energies by up to 7%, though the cases that depend most on the k-mesh weren't among them. In 4 cases VASP, on the same structures, differed by up to 0.02 eV in the barrier (at most 8%) and up to 0.13 eV in the binding energy (29% of that one)."], "members": [{"member": "no defect", "note": "The finer k-mesh moved r²SCAN+rVV10's binding energy from 1.95 to 1.67 eV, so it probably depends on the cell's size too. On that mesh the guest leaves a band partly filled, which at this coverage costs an energy that a lone atom wouldn't pay.", "r²SCAN+rVV10": 2.66, "HSE06+rVV10": 2.6, "rev-vdW-DF2": 2.73, "RPBE": 2.92}, {"member": "one Se vacancy in the upper face", "r²SCAN+rVV10": 3.13, "HSE06+rVV10": 3.03, "rev-vdW-DF2": 2.85, "RPBE": 3.13}], "agreement": {"margin": 0.1, "all methods": {"on_each_member's_sign": {"agree": 2, "disagree": 0}, "on_each_pair's_order": {"agree": 1, "disagree": 0}}, "HSE06+rVV10 against r²SCAN+rVV10": {"on_each_member's_sign": {"agree": 2, "disagree": 0}, "on_each_pair's_order": {"agree": 1, "disagree": 0}, "mean_difference": -0.08, "mean_absolute_difference_as_percent_of_the_mean_size": 2.8, "mean_absolute_difference_in_changes_between_members_as_percent_of_their_mean_size": 8.5}, "rev-vdW-DF2 against r²SCAN+rVV10": {"on_each_member's_sign": {"agree": 2, "disagree": 0}, "on_each_pair's_order": {"agree": 1, "disagree": 0}, "mean_difference": -0.105, "mean_absolute_difference_as_percent_of_the_mean_size": 6.0, "mean_absolute_difference_in_changes_between_members_as_percent_of_their_mean_size": 74.5}, "RPBE against r²SCAN+rVV10": {"on_each_member's_sign": {"agree": 2, "disagree": 0}, "on_each_pair's_order": {"agree": 1, "disagree": 0}, "mean_difference": 0.13, "mean_absolute_difference_as_percent_of_the_mean_size": 4.5, "mean_absolute_difference_in_changes_between_members_as_percent_of_their_mean_size": 55.3}}}, {"quantity": "the atom's binding energy in the deepest minimum that was found at the opening with the sheet's atoms in their places, from the free atom (positive where it binds), in eV", "methods_and_checks": ["Plane-wave PAW DFT in our DFT code, on a neutral, free-standing sheet. r²SCAN+rVV10 (in TaS₂ and NbS₂, rev-vdW-DF2) relaxed the minima and paths, which the learned potential PET-MAD-S 1.6 proposed, and the other functionals are single points at its structures. The barriers are unchecked, as we found no measured one for a metal's passage through a known opening. Against related measurements, mostly on supported sheets or bulk crystals, r²SCAN+rVV10 missed two of our marks. Taking a top under the free atom's energy plus 0.3 eV as passable, it gave 4 of 5 reported outcomes (3 of them inferred with DFT's help), but not the only one that was blocked, Au at bilayer silica. For K on graphene it gave a binding 46% (0.46 eV) stronger, and a height just over 7% lower, than those on graphite, against marks of 25% and 7%. It met our marks on 6 bond lengths in graphene's holes (1.2% off on average; 4 are EXAFS fits of N-doped carbon powders) and on adatoms' sites and magnetism (5 of 6 right, but not Co's site). The search can miss a lower path or minimum. A second one, with other random starts and twice the effort, moved 5 of 58 random cases' barriers by over 0.1 eV: one down by 0.4 eV (53%), and four up by 8 to 14%. Another learned potential led DFT to a barrier over 0.1 eV lower in 2 of 27 (by 4 to 5%), and to such a deeper minimum in 1 of 28 (by 7% of its binding). Cells about twice as large moved 10 barriers by 0.05 eV on average (1.5% of their mean, but 45% of the smallest), and their binding energies by up to 7%, though the cases that depend most on the k-mesh weren't among them. In 4 cases VASP, on the same structures, differed by up to 0.02 eV in the barrier (at most 8%) and up to 0.13 eV in the binding energy (29% of that one)."], "members": [{"member": "no defect", "note": "The finer k-mesh moved r²SCAN+rVV10's binding energy from 1.95 to 1.67 eV, so it probably depends on the cell's size too. On that mesh the guest leaves a band partly filled, which at this coverage costs an energy that a lone atom wouldn't pay.", "r²SCAN+rVV10": 1.67, "HSE06+rVV10": 1.58, "rev-vdW-DF2": 1.72, "RPBE": 1.28}, {"member": "one Se vacancy in the upper face", "r²SCAN+rVV10": 2.5, "HSE06+rVV10": 2.38, "rev-vdW-DF2": 2.23, "RPBE": 1.89}], "agreement": {"margin": 0.1, "all methods": {"on_each_member's_sign": {"agree": 2, "disagree": 0}, "on_each_pair's_order": {"agree": 1, "disagree": 0}}, "HSE06+rVV10 against r²SCAN+rVV10": {"on_each_member's_sign": {"agree": 2, "disagree": 0}, "on_each_pair's_order": {"agree": 1, "disagree": 0}, "mean_difference": -0.105, "mean_absolute_difference_as_percent_of_the_mean_size": 5.0, "mean_absolute_difference_in_changes_between_members_as_percent_of_their_mean_size": 3.6}, "rev-vdW-DF2 against r²SCAN+rVV10": {"on_each_member's_sign": {"agree": 2, "disagree": 0}, "on_each_pair's_order": {"agree": 1, "disagree": 0}, "mean_difference": -0.11, "mean_absolute_difference_as_percent_of_the_mean_size": 7.7, "mean_absolute_difference_in_changes_between_members_as_percent_of_their_mean_size": 38.6}, "RPBE against r²SCAN+rVV10": {"on_each_member's_sign": {"agree": 2, "disagree": 0}, "on_each_pair's_order": {"agree": 1, "disagree": 0}, "mean_difference": -0.5, "mean_absolute_difference_as_percent_of_the_mean_size": 24.0, "mean_absolute_difference_in_changes_between_members_as_percent_of_their_mean_size": 26.5}}}]}